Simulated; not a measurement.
{"material": "Lu5Ni2In4", "space_group": "Pbam (55)", "method": "Plane-wave PAW DFT in our DFT code, on a perfect, fully ordered crystal, which may really be disordered, or stable only at another pressure or temperature. The main method, r²SCAN, relaxed it at 0 K within its space group, and searched its primitive cell for a lower electronic or magnetic state. Its Fermi surface is in r²SCAN, PBEsol, LAK (the meta-GGA of Lebeda, Aschebrock and Kümmel), HSE06 and r²SCAN with spin–orbit coupling, all from that structure and any moments, with no further search. Spin–orbit coupling is left out unless it's named. The interpolated bands were cut into sheets at a row of energies, for a thermal mean at 295 K, and Chambers's formula was summed over the electrons' semiclassical orbits on them, without magnetic breakdown. Except in any section on phonons, the scattering isn't calculated. Every state is assumed to have either the same mean free path λ or the same relaxation time, whose size then cancels from the weak-field Hall coefficient. In r²SCAN, PBEsol, LAK, HSE06 and r²SCAN with spin–orbit coupling the sheets are the program's coarser ones, since the run with the usual ones failed. The Hall tensors for assumed scattering in r²SCAN, PBEsol, LAK, HSE06 and r²SCAN with spin–orbit coupling, at 295 K, and any bands' parts of them, come instead from further runs, in which our own code summed the weak-field limit of Chambers's formula over the sheets' triangles, with no orbits. Those sheets were cut at the usual accuracy, though in PBEsol, LAK and r²SCAN with spin–orbit coupling without the program's optional refinement.", "definitions": "The Hall tensor R is that of E = (R B) × J, and is negative for electrons. Its mean is a third of its trace. The Hall density is 1/|eR|, from that mean, and counts the carriers only for a single round pocket. ρλ is the resistivity times an equal path, and its mean is that of the mean conductivity. The Hall mobility is the size of the mean R over the mean resistivity, so in an anisotropic metal it mixes directions. It's left out where the anisotropy is extreme, or puts it above the mobility for every choice of axes. The ballistic conductance is per area of the named plane. x lies along a, y in the plane of a and b, and z at right angles to both.", "tests": "Our tests, as shares of a Hall tensor's largest component (or of 0.5e-10 m³/C, if that is more), for assumed scattering: in the main method, finer meshes and sheets moved about 4,000 metals' tensors at 0 K by a median 0.3%, about one in 100 by over 10%, and the worst by 56%. Our own sum over the triangles stands in for the orbits where the usual sheets failed, where ρλ differs over tenfold between directions, or where the tensors at 0 and 295 K lie very far apart. In PBEsol, VASP with BoltzTraP2 repeated 131 cells of up to 8 atoms within a median 2.5% for equal paths and 5% for equal times, though a tenth were over about 20% off, and the worst 73%. The finer settings moved the mean transverse magnetoresistance at 100 T nm by a median 0.3% of itself and up to 20%, where it's over 0.001%. HSE06's k-mesh is twice as coarse as the others', and neither it nor the phonons' meshes were tested.", "lab_check": "Our Hall coefficients missed their lab check, which was fixed beforehand for equal paths. In 15 nonmagnetic compounds at room temperature, two of them silicides and none an aluminide, the main method's differed from the measured ones by a median 59%, with one sign wrong, and 5 of 14 elements' signs were wrong too. For equal times the compounds' differed by 57%, with no sign wrong. With the phonons' own scattering they differed by 39%, with no sign wrong, in the 14 that gave a value. Most of the measurements are of films or were read off figures, and three doubtful ones were left out. Other studies of three of our worst misses, which we looked for only afterwards, differ from those used by up to tenfold and lie nearer to ours, so these figures may overstate our errors up to twofold.", "doubts": ["Some of these results are doubtful; see the notes after them."], "with_the_phonons'_scattering": "Its phonons weren't calculated, so its stability is unchecked too.", "Hall_coefficient_at_295_K_for_assumed_scattering_1e-10_m3_C": {"r²SCAN": {"equal_mean_free_paths": {"field along a": -2.49, "field along b": 0.858, "field along c": -8.55, "mean": -3.4}, "equal_relaxation_times": {"field along a": -1.88, "field along b": 2.23, "field along c": -0.871, "mean": -0.174}}, "PBEsol": {"equal_mean_free_paths": {"field along a": -4.8, "field along b": 0.89, "field along c": -2.7, "mean": -2.21}, "equal_relaxation_times": {"field along a": -3.03, "field along b": 2.19, "field along c": 2.77, "mean": 0.642}}, "LAK": {"equal_mean_free_paths": {"field along a": -1.59, "field along b": 0.892, "field along c": -12.4, "mean": -4.37}, "equal_relaxation_times": {"field along a": -1.25, "field along b": 2.12, "field along c": -3.96, "mean": -1.03}}, "HSE06": {"equal_mean_free_paths": {"field along a": -1.7, "field along b": 0.867, "field along c": -11.9, "mean": -4.24}, "equal_relaxation_times": {"field along a": -1.18, "field along b": 2.36, "field along c": -1.03, "mean": 0.052}}, "r²SCAN with spin–orbit coupling": {"equal_mean_free_paths": {"field along a": -1.99, "field along b": 1.22, "field along c": -10.3, "mean": -3.7}, "equal_relaxation_times": {"field along a": -0.128, "field along b": 2.52, "field along c": -0.48, "mean": 0.637}}}, "its_mean_for_equal_paths": {"sign": "All 5 methods with a value have it negative, though they share that assumption.", "range_across_methods_1e-10_m3_C": 2.16, "as_percent_of_their_mean_size": 60.0, "equal_times_give_the_opposite_sign_in": ["PBEsol", "HSE06", "r²SCAN with spin–orbit coupling"]}, "from_that_mean": {"r²SCAN": {"sign": "as of electrons", "Hall_density_1e22_per_cm3": 1.84, "Hall_density_per_atom": 0.4, "Hall_mobility_for_each_nm_of_path_cm2_V_s": 1.63}, "LAK": {"sign": "as of electrons", "Hall_density_1e22_per_cm3": 1.43, "Hall_density_per_atom": 0.311, "Hall_mobility_for_each_nm_of_path_cm2_V_s": 2.1}}, "by_band_in_r²SCAN_for_equal_paths": {"about": "The bands near the Fermi level, upwards in energy, but for those with next to no part. Two that a screw axis sticks together on a face of the zone count as one.", "bands": [{"percent_of_the_conductivity": 15.0, "part_of_the_mean_Hall_coefficient_1e-10_m3_C": 1.61}, {"percent_of_the_conductivity": 27.1, "part_of_the_mean_Hall_coefficient_1e-10_m3_C": -2.45}, {"percent_of_the_conductivity": 17.3, "part_of_the_mean_Hall_coefficient_1e-10_m3_C": 0.114}, {"percent_of_the_conductivity": 20.9, "part_of_the_mean_Hall_coefficient_1e-10_m3_C": -1.22}, {"percent_of_the_conductivity": 19.8, "part_of_the_mean_Hall_coefficient_1e-10_m3_C": -1.46}]}, "magnetoresistance": {"about": "The rise of the resistivity in a field, in % and to no finer than 0.001, for equal paths. It depends only on the field times the path. A mean is over fields and currents along x, y and z. These values have no lab check.", "transverse_mean": {"r²SCAN": {"100 T nm": 3.0, "1000 T nm": 58.0}, "PBEsol": {"100 T nm": 2.8, "1000 T nm": 54.0}, "LAK": {"100 T nm": 3.0, "1000 T nm": 58.0}, "HSE06": {"100 T nm": 3.2, "1000 T nm": 63.0}, "r²SCAN with spin–orbit coupling": {"100 T nm": 3.6, "1000 T nm": 74.0}}, "longitudinal_mean": {"r²SCAN": {"100 T nm": 1.2, "1000 T nm": 16.0}, "PBEsol": {"100 T nm": 1.3, "1000 T nm": 18.0}, "LAK": {"100 T nm": 1.2, "1000 T nm": 15.0}, "HSE06": {"100 T nm": 1.3, "1000 T nm": 16.0}, "r²SCAN with spin–orbit coupling": {"100 T nm": 0.91, "1000 T nm": 11.0}}, "in_r²SCAN_at_100_T_nm": {"field along x": {"current along x": 1.1, "current along y": 4.1, "current along z": 0.83}, "field along y": {"current along x": 3.7, "current along y": 2.1, "current along z": 1.7}, "field along z": {"current along x": 1.9, "current along y": 5.6, "current along z": 0.39}}}, "Fermi_surface": {"r²SCAN": {"rho_lambda_1e-16_ohm_m2": {"along a": 25.2, "along b": 44.8, "along c": 12.2, "mean": 20.8}, "mean_speed_1e5_m_s": 4.53, "ballistic_conductance_1e15_S_m2": {"(001)": 0.469, "(100)": 0.289, "(010)": 0.205, "(110)": 0.283, "(101)": 0.476, "(011)": 0.469, "(111)": 0.472}}, "PBEsol": {"rho_lambda_1e-16_ohm_m2": {"along a": 25.8, "along b": 42.1, "along c": 12.3, "mean": 20.9}, "mean_speed_1e5_m_s": 3.97, "ballistic_conductance_1e15_S_m2": {"(001)": 0.468, "(100)": 0.29, "(010)": 0.217, "(110)": 0.282, "(101)": 0.473, "(011)": 0.468, "(111)": 0.468}}, "LAK": {"rho_lambda_1e-16_ohm_m2": {"along a": 24.2, "along b": 47.2, "along c": 12.2, "mean": 20.8}, "mean_speed_1e5_m_s": 4.83, "ballistic_conductance_1e15_S_m2": {"(001)": 0.464, "(100)": 0.294, "(010)": 0.196, "(110)": 0.286, "(101)": 0.475, "(011)": 0.465, "(111)": 0.471}}, "HSE06": {"rho_lambda_1e-16_ohm_m2": {"along a": 24.8, "along b": 47.6, "along c": 12.2, "mean": 20.9}, "mean_speed_1e5_m_s": 5.43, "ballistic_conductance_1e15_S_m2": {"(001)": 0.466, "(100)": 0.289, "(010)": 0.196, "(110)": 0.282, "(101)": 0.475, "(011)": 0.466, "(111)": 0.47}}, "r²SCAN with spin–orbit coupling": {"rho_lambda_1e-16_ohm_m2": {"along a": 26.2, "along b": 49.4, "along c": 12.4, "mean": 21.6}, "mean_speed_1e5_m_s": 4.45, "ballistic_conductance_1e15_S_m2": {"(001)": 0.455, "(100)": 0.277, "(010)": 0.187, "(110)": 0.27, "(101)": 0.463, "(011)": 0.455, "(111)": 0.458}}}, "at_0_K": {"Hall_coefficient_1e-10_m3_C": {"r²SCAN": {"equal_mean_free_paths": {"field along a": -3.61, "field along b": 0.19, "field along c": -9.91, "mean": -4.45}, "equal_relaxation_times": {"field along a": -2.46, "field along b": 2.27, "field along c": -0.316, "mean": -0.169}}}, "largest_change_of_a_component_with_finer_meshes_and_sheets_in_r²SCAN": {"equal_mean_free_paths": {"1e-10_m3_C": 0.02, "percent_of_the_largest_component": 0.2}, "equal_relaxation_times": {"1e-10_m3_C": 0.03, "percent_of_the_largest_component": 1.2}}}, "copper_calculated_likewise": {"Hall_coefficient_at_295_K_1e-10_m3_C": {"with_the_phonons'_scattering": {"r²SCAN": -0.399, "PBEsol": -0.389, "RPBE": -0.477}, "equal_mean_free_paths": {"r²SCAN": -0.357, "PBEsol": -0.358, "LAK": -0.35, "HSE06": -0.375}, "equal_relaxation_times": {"r²SCAN": -0.452, "PBEsol": -0.453, "LAK": -0.444, "HSE06": -0.472}}, "transverse_magnetoresistance_at_100_T_nm_percent": {"r²SCAN": 0.027, "PBEsol": 0.027, "LAK": 0.027, "HSE06": 0.028}}, "structure_in_r²SCAN": {"conventional_cell": {"lengths_A": [7.7891, 17.5389, 3.5081], "angles_deg": [90.0, 90.0, 90.0]}, "primitive_vectors_A": [[7.7891, 0.0, 0.0], [0.0, 17.5389, 0.0], [0.0, 0.0, 3.5081]], "fractional_sites": [["Lu", 0.0, 0.0, 0.0], ["Lu", 0.5, 0.5, 0.0], ["Lu", 0.1174, 0.4123, 0.0], ["Lu", 0.8826, 0.5877, 0.0], ["Lu", 0.3826, 0.9123, 0.0], ["Lu", 0.6174, 0.0877, 0.0], ["Lu", 0.2476, 0.2213, 0.0], ["Lu", 0.7524, 0.7787, 0.0], ["Lu", 0.2524, 0.7213, 0.0], ["Lu", 0.7476, 0.2787, 0.0], ["Ni", 0.029, 0.3041, 0.5], ["Ni", 0.971, 0.6959, 0.5], ["Ni", 0.471, 0.8041, 0.5], ["Ni", 0.529, 0.1959, 0.5], ["In", 0.0729, 0.8481, 0.5], ["In", 0.9271, 0.1519, 0.5], ["In", 0.4271, 0.3481, 0.5], ["In", 0.5729, 0.6519, 0.5], ["In", 0.2051, 0.5686, 0.5], ["In", 0.7949, 0.4314, 0.5], ["In", 0.2949, 0.0686, 0.5], ["In", 0.7051, 0.9314, 0.5]]}, "notes_on_the_results": {"doubts": ["In HSE06 the program warned of a possible lower state, with a gap or unpaired spins, though true metals can get that warning too. None was searched for.", "In r²SCAN its ρλ differs 3.7-fold between directions, so a polycrystal's Hall coefficient can lie far from this mean."]}, "run_times": ["r²SCAN relaxation of the crystal, with a search for lower electronic states, in our DFT code (22 atoms): 510 s on 32 vCPUs (AMD EPYC).", "r²SCAN Fermi sheets at 295 K, with their orbits in a magnetic field, in our DFT code, in which at least one calculation stopped for want of memory: 1,160 s on 16 vCPUs (Intel Xeon).", "r²SCAN Fermi sheets at 295 K, with their orbits in a magnetic field, in our DFT code (22 atoms): 133 s on 16 vCPUs (AMD EPYC).", "r²SCAN Fermi sheets at 0 K, with their orbits in a magnetic field, in our DFT code, 2 runs (22 atoms): 240 to 587 s each on 16 vCPUs (AMD EPYC, Intel Xeon).", "PBEsol Fermi sheets at 295 K, with their orbits in a magnetic field, in our DFT code, in which at least one calculation stopped for want of memory: 629 s on 16 vCPUs (AMD EPYC).", "PBEsol Fermi sheets at 295 K, with their orbits in a magnetic field, in our DFT code (22 atoms): 133 s on 16 vCPUs (AMD EPYC).", "LAK Fermi sheets at 295 K, with their orbits in a magnetic field, in our DFT code, in which at least one calculation stopped for want of memory: 600 s on 16 vCPUs (Intel Xeon).", "LAK Fermi sheets at 295 K, with their orbits in a magnetic field, in our DFT code (22 atoms): 304 s on 16 vCPUs (Intel Xeon).", "HSE06 Fermi sheets at 295 K, with their orbits in a magnetic field, in our DFT code, in which at least one calculation stopped for want of memory: 766 s on 16 vCPUs (Intel Xeon).", "HSE06 Fermi sheets at 295 K, with their orbits in a magnetic field, in our DFT code (22 atoms): 179 s on 16 vCPUs (Intel Xeon).", "r²SCAN with spin–orbit coupling Fermi sheets at 295 K, with their orbits in a magnetic field, in our DFT code, in which at least one calculation stopped for want of memory, 2 runs: 326 to 842 s each on 16 vCPUs (AMD EPYC, Intel Xeon).", "r²SCAN with spin–orbit coupling Fermi sheets at 295 K, with their orbits in a magnetic field, in our DFT code (22 atoms): 289 s on 32 vCPUs (AMD EPYC 9755).", "r²SCAN Fermi sheets at 295 K, for the sum over their triangles, in our DFT code (22 atoms): 1,486 s on 16 vCPUs (AMD EPYC 9755).", "PBEsol Fermi sheets at 295 K, for the sum over their triangles, in our DFT code (22 atoms): 104 s on 16 vCPUs (AMD EPYC).", "LAK Fermi sheets at 295 K, for the sum over their triangles, in our DFT code (22 atoms): 175 s on 16 vCPUs (Intel Xeon).", "HSE06 Fermi sheets at 295 K, for the sum over their triangles, in our DFT code, 2 runs (22 atoms): 235 to 1,477 s each on 16 vCPUs (AMD EPYC).", "r²SCAN with spin–orbit coupling Fermi sheets at 295 K, for the sum over their triangles, in our DFT code, in which at least one calculation stopped for want of memory: 392 s on 16 vCPUs (Intel Xeon).", "r²SCAN with spin–orbit coupling Fermi sheets at 295 K, for the sum over their triangles, in our DFT code (22 atoms): 237 s on 32 vCPUs (AMD EPYC)."]}